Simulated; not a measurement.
{"series": "V adatoms on faces of Fe", "what_changes": "the face", "about": "These values are gathered from the members' own records, and the series may have further members that aren't given here. A pair of members is compared in the methods that have both. The methods disagree on it if two put it in opposite orders, each by more than any stated margin, and it's otherwise too close to tell if one is within that margin. Signs are counted likewise. A percentage is null where the mean size is within the margin. Agreement between methods doesn't show that they're right.", "quantities": [{"quantity": "barrier for hopping, in the easiest direction, in eV", "methods_and_checks": ["Plane-wave PAW in the DFT code. Sites and paths were searched on a learned potential that was corrected to each member's first method, and were converged in every semilocal one, while any hybrid's values are single points. A barrier for hopping is the highest saddle on the lowest route that was found from the adatom's lowest site to a copy of it, less that site's energy. On flat faces, mostly of metals, r²SCAN+rVV10's barriers have a median error of 26% against 87 measurements, which misses our mark of 20%."], "members": [{"member": "Fe(100)", "note": "Its own record lists a doubt.", "RPBE": 0.382, "r²SCAN+rVV10": 0.495}, {"member": "Fe(110)", "note": "Its own record lists a doubt.", "RPBE": 0.182, "r²SCAN+rVV10": 0.206}], "agreement": {"margin": 0.02, "r²SCAN+rVV10 against RPBE": {"on_each_member's_sign": {"agree": 2, "disagree": 0}, "on_each_pair's_order": {"agree": 1, "disagree": 0}, "mean_difference": 0.0685, "mean_absolute_difference_as_percent_of_the_mean_size": 24.3, "mean_absolute_difference_in_changes_between_members_as_percent_of_their_mean_size": 44.5}}}, {"quantity": "adsorption energy, in eV", "methods_and_checks": ["Plane-wave PAW in the DFT code. Sites and paths were searched on a learned potential that was corrected to each member's first method, and were converged in every semilocal one, while any hybrid's values are single points. An adsorption energy is from the clean slab and the free atom, and is negative where the atom binds. Against 26 measured adsorption energies of metal atoms, nearly all on metals, r²SCAN+rVV10's median error is 26% (0.53 eV; always guessing the measured median gives 15%), and it binds too strongly in 21. That misses our mark of 10%."], "members": [{"member": "Fe(100)", "note": "Its own record lists a doubt.", "RPBE": -4.387, "r²SCAN+rVV10": -4.247}, {"member": "Fe(110)", "note": "Its own record lists a doubt.", "RPBE": -4.789, "r²SCAN+rVV10": -5.027}], "agreement": {"margin": 0.02, "r²SCAN+rVV10 against RPBE": {"on_each_member's_sign": {"agree": 2, "disagree": 0}, "on_each_pair's_order": {"agree": 1, "disagree": 0}, "mean_difference": -0.049, "mean_absolute_difference_as_percent_of_the_mean_size": 4.1, "mean_absolute_difference_in_changes_between_members_as_percent_of_their_mean_size": 94.0}}}]}